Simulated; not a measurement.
{"material": "amorphous Ge₄₆Se₅₄", "family": "infrared chalcogenide glasses", "design": {"base": "Se", "second": "Ge", "second_percent": 46, "third": null, "third_percent": 0, "fourth": null, "fourth_percent": 0}, "nominal_atomic_percent": {"Ge": 46.0, "Se": 54.0}, "method": "One cell of this glass, which learned potentials quenched from the melt and DFT then relaxed. One cell's values scatter about the glass's. The melts were cooled under a load, which was chosen to bring six trial glasses near their measured densities. So fast a quench leaves more disorder than a real glass has, and the composition may really crystallise or unmix. VASP then calculated the cells in r²SCAN+rVV10 at one k-point, without spin. A cell counts as relaxed if no force is over 0.15 eV/Å. A learned potential proposes how the ions follow a strain or a field, and directions in which it slides are pinned. That can leave one cell's modulus a fifth too high. The moduli are Voigt's averages, an upper bound. Neighbours are counted within 0.4 Å of the sum of their covalent radii but not across four-membered rings, and their means are over the atoms. The mean bond length averages each kind of bond's median. The formation energy is from the elements' crystals and molecules, whose runs had their own cutoff and k-meshes, with no correction. The electrons' responses are plain r²SCAN's. The spectrum is of independent electrons on a finer mesh, with the empty bands raised by HSE06's shift. Tauc's line is fitted where α is 100,000 to 400,000 per cm. The index is at 1550 nm, from that spectrum alone. The index leaves out the defects' absorption, below the Tauc gap or under 0.25 eV in r²SCAN. A nearly gapless cell's index can be a fifth from the others'.", "check_against_measurements": {"summary": "Against measurements on chalcogenide films and glasses, this method's mean error, and its root-mean-square error in a change, were: density 3% low and 4% (32 cases, and 1 with no value); Young's modulus 14% low and 20% (32 cases); index 7% high and 11% (18 cases); dielectric constant κ 4% high and 24% (8 cases, and 2 with no value); Tauc gap 22% low and 29% (27 cases). Over amorphous materials of all sorts, they were 1% high and 2% for 50 bond lengths, and 1% high and 13% for 53 coordination numbers. Between like materials the Tauc gap did no better than predicting no change. There were too few cases to judge dielectric constant κ. No formation energy or thermal conductivity was compared.", "properties": {"density": {"bar": "met", "least_change_taken_as_resolved": "10%"}, "Young's modulus": {"bar": "missed, with an error in a change of 20%, against a bar of 13% and 44% for predicting no change", "least_change_taken_as_resolved": "22%"}, "refractive index": {"bar": "missed, with an error in a change of 11%, against a bar of 3.5% and 22% for predicting no change", "least_change_taken_as_resolved": "13%"}, "mean bond length": {"bar": "missed, with an error in a change of 2.7% among films, against a bar of 2% and 22% for predicting no change", "least_change_taken_as_resolved": "4%"}, "mean coordination number": {"bar": "missed, with an error in a change of 13% (15% among films), against a bar of 10% and 69% for predicting no change", "least_change_taken_as_resolved": "17%"}}, "failed": {"Tauc gap, between like materials": "an error in a change of 29%, against a bar of 9% and 24% for predicting no change"}}, "atoms_in_the_cell": {"Ge": 46, "Se": 54}, "density_g_per_cm3": 4.682, "youngs_modulus_gpa": 30.904, "mean_coordination": 2.86, "mean_bond_length_angstrom": 2.438, "formation_energy_ev_per_atom": -0.153, "bulk_modulus_gpa": 20.617, "shear_modulus_gpa": 12.36, "failures": [], "structure_from_the_learned_potential": {"cubic_cell_side_angstrom": 13.877, "positions_angstrom": {"Ge": [[8.704, 3.844, 1.729], [2.026, 0.104, 3.01], [4.503, 0.409, 13.003], [10.316, 10.709, 4.585], [6.943, 9.216, 0.312], [4.77, 11.166, 11.393], [2.411, 5.213, 13.629], [10.774, 0.369, 0.804], [4.709, 10.605, 13.864], [6.633, 11.778, 4.539], [12.118, 5.134, 7.606], [4.631, 3.785, 6.38], [9.459, 9.639, 0.478], [2.233, 10.969, 0.847], [10.703, 2.474, 2.17], [3.786, 8.942, 5.901], [8.733, 3.314, 5.075], [1.998, 10.464, 3.255], [12.169, 12.449, 11.968], [4.317, 3.465, 9.762], [0.486, 3.279, 2.416], [7.484, 1.808, 6.822], [8.678, 6.351, 2.142], [10.785, 1.853, 8.577], [11.538, 4.978, 11.507], [1.405, 10.635, 10.422], [3.524, 2.073, 0.67], [8.256, 10.47, 10.956], [8.067, 0.428, 3.853], [0.207, 9.593, 4.733], [7.405, 9.049, 6.973], [8.799, 8.779, 4.867], [13.375, 13.715, 9.027], [10.407, 10.554, 12.251], [1.047, 7.287, 2.039], [1.08, 6.174, 5.33], [3.289, 6.894, 10.611], [6.281, 3.63, 12.655], [3.504, 1.546, 6.101], [8.209, 6.441, 12.33], [10.444, 7.844, 9.43], [11.635, 2.352, 10.929], [3.632, 13.411, 8.875], [4.771, 6.789, 6.606], [1.061, 8.088, 12.703], [10.135, 11.328, 2.162]], "Se": [[3.089, 13.054, 11.519], [3.903, 1.533, 2.924], [12.457, 11.114, 5.609], [13.456, 4.325, 5.867], [6.849, 8.661, 11.683], [2.736, 1.842, 8.552], [13.143, 7.533, 3.926], [13.167, 4.667, 9.652], [8.846, 12.111, 5.824], [1.233, 2.687, 0.199], [4.856, 4.058, 0.624], [1.567, 13.271, 0.786], [3.688, 8.817, 3.552], [6.562, 7.166, 8.11], [5.877, 1.623, 11.421], [13.738, 6.367, 13.826], [9.054, 6.457, 4.506], [10.364, 0.375, 12.301], [11.613, 7.48, 7.386], [13.796, 1.252, 10.91], [3.702, 9.965, 9.692], [9.417, 5.801, 10.095], [12.243, 4.245, 2.011], [0.858, 7.976, 10.351], [6.124, 5.473, 11.258], [5.51, 10.607, 6.657], [3.387, 7.778, 13.065], [2.27, 4.635, 11.254], [1.938, 5.058, 3.116], [5.567, 12.798, 0.608], [1.349, 12.378, 8.308], [7.225, 9.653, 3.355], [3.223, 5.323, 7.709], [2.604, 12.348, 4.594], [8.736, 0.641, 8.516], [12.546, 1.045, 7.18], [6.75, 12.236, 10.469], [11.555, 8.616, 11.364], [10.08, 3.883, 7.488], [6.46, 3.673, 7.968], [1.569, 9.232, 6.753], [8.687, 13.23, 1.546], [7.053, 2.679, 2.936], [5.639, 0.306, 6.456], [8.592, 3.47, 13.253], [11.67, 12.206, 9.57], [0.242, 10.062, 13.706], [0.204, 1.407, 3.834], [9.071, 9.782, 8.69], [6.567, 6.955, 1.152], [5.332, 5.429, 4.759], [10.395, 1.473, 4.314], [12.178, 12.471, 1.563], [10.454, 7.538, 1.064]]}}, "structure_relaxed_by_dft": {"cubic_cell_side_angstrom": 13.92, "positions_angstrom": {"Ge": [[8.755, 3.927, 1.854], [1.838, 0.119, 2.858], [4.625, 0.451, 13.182], [9.96, 10.641, 4.563], [7.146, 9.28, 0.238], [5.019, 11.192, 11.678], [2.46, 5.331, 13.627], [10.793, 0.339, 0.814], [4.761, 10.511, 0.228], [6.296, 11.913, 4.348], [12.345, 5.088, 7.668], [4.716, 3.865, 6.314], [9.633, 9.606, 0.497], [1.985, 11.027, 0.573], [10.71, 2.44, 2.208], [3.386, 8.966, 5.712], [8.912, 3.254, 5.169], [1.642, 10.581, 3.034], [12.451, 12.291, 12.16], [4.449, 3.666, 9.756], [0.45, 3.353, 2.368], [7.671, 1.867, 6.932], [8.793, 6.457, 2.242], [11.025, 1.744, 8.7], [11.581, 4.941, 11.471], [1.747, 10.682, 10.587], [3.54, 2.149, 0.674], [8.625, 10.345, 10.944], [7.955, 0.377, 3.759], [13.825, 9.635, 4.571], [6.97, 9.791, 7.297], [8.206, 8.936, 5.084], [13.664, 13.617, 9.163], [10.69, 10.406, 12.331], [1.025, 7.219, 1.937], [1.078, 6.217, 5.295], [3.34, 7.122, 10.55], [6.375, 3.685, 12.805], [3.637, 1.556, 6.179], [8.463, 6.477, 12.279], [10.647, 7.787, 9.455], [11.827, 2.174, 11.099], [3.973, 13.505, 9.045], [4.583, 6.958, 6.588], [0.854, 8.1, 12.606], [10.052, 11.351, 2.183]], "Se": [[3.35, 13.133, 11.618], [3.736, 1.557, 2.937], [12.153, 11.042, 5.546], [13.64, 4.27, 5.902], [7.135, 8.59, 11.631], [2.92, 1.854, 8.629], [13.167, 7.421, 3.802], [13.359, 4.699, 9.743], [8.571, 12.284, 5.667], [1.275, 2.86, 0.142], [4.917, 4.095, 0.712], [1.294, 13.389, 0.653], [3.231, 8.751, 3.338], [6.321, 7.501, 8.024], [5.89, 1.72, 11.555], [13.794, 6.137, 13.536], [8.891, 6.655, 4.598], [10.58, 0.209, 12.329], [11.852, 7.411, 7.427], [0.122, 1.179, 11.002], [4.04, 10.057, 9.824], [9.461, 5.779, 9.964], [12.222, 4.253, 2.016], [0.913, 8.179, 10.2], [6.293, 5.496, 11.37], [4.806, 10.819, 6.269], [3.232, 7.989, 12.963], [2.464, 4.705, 11.248], [1.965, 5.027, 3.142], [5.356, 12.835, 0.907], [1.686, 12.335, 8.499], [6.926, 9.808, 3.231], [3.242, 5.271, 7.746], [2.258, 12.396, 4.475], [8.865, 0.705, 8.693], [12.75, 0.824, 7.301], [7.119, 12.197, 10.893], [11.568, 8.242, 11.608], [10.368, 3.742, 7.541], [6.639, 3.873, 7.802], [1.189, 9.309, 6.602], [8.661, 13.243, 1.38], [7.097, 2.846, 3.156], [5.819, 0.392, 6.444], [8.626, 3.32, 13.459], [12.093, 11.968, 9.728], [13.771, 9.79, 0.02], [0.094, 1.483, 3.747], [9.391, 9.666, 8.729], [6.777, 7.022, 1.095], [5.12, 5.603, 4.693], [10.364, 1.291, 4.292], [12.147, 12.509, 1.739], [10.643, 7.561, 1.218]]}}, "run_times": ["melt and quench on a learned NEP in LAMMPS, and an anneal on PET-MAD-S 1.6, 6 runs (100 atoms): 756 to 1,267 s each on 4 vCPUs (AMD EPYC, Intel Xeon).", "r²SCAN+rVV10 relaxation in VASP, 6 runs (100 atoms): 321 to 1,048 s each on 16 vCPUs (AMD EPYC, Intel Xeon).", "r²SCAN response to a field in VASP, 4 runs (100 atoms): 1,077 to 2,839 s each on 16 vCPUs (AMD EPYC, Intel Xeon).", "r²SCAN+rVV10 force constants in VASP, 4 runs (100 atoms): 495 to 800 s each on 16 vCPUs (AMD EPYC).", "r²SCAN+rVV10 elastic constants in VASP, 6 runs (100 atoms): 774 to 1,300 s each on 16 vCPUs (AMD EPYC, Intel Xeon).", "HSE06 levels in VASP, 4 runs (100 atoms): 120 to 231 s each on 16 vCPUs (AMD EPYC, Intel Xeon).", "r²SCAN optical spectrum in VASP, 4 runs (100 atoms): 420 to 1,286 s each on 16 vCPUs (AMD EPYC, Intel Xeon)."]}